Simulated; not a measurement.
{"formula": "Ag2CdSiSe4", "space_group": "I-42m", "property": "point defect", "of": {"defect": "Cd on Ag's site"}, "method": {"name": "HSE06 supercell at one k-point, with the atoms held where r²SCAN+rVV10 left them after a search in PBEsol, and corrected for its size", "program": "VASP 6.6.1, with our DFT code for the band gap and the permittivities, and pydefect 0.10.1 for the correction", "known_error": "This sort of defect wasn't checked systematically, but donors' levels deeper than 0.1 eV were 0.3 eV from measured ones on average, and anion vacancies' 0.5 eV."}, "notes": ["Charges from +1 to −1 were calculated, in a supercell of 48 atoms whose images lie 11.0 Å apart. There, at one mean-value k-point, away from Γ, VASP relaxed eleven defect structures with PBEsol, and then, with r²SCAN+rVV10, the best at each charge that the defect held. A relaxation stops, often at its first step in the second functional, once it is predicted to gain under 4 meV more in the first or 8 meV in the second, and that gain is counted. One that runs out of steps may have up to 50 meV left. The size correction (after Kumagai and Oba) uses a static permittivity of 9.1 to 10.7 by axis.", "Only the nearest neighbours are listed, so longer bonds may be left out.", "A shallow level's depth isn't the hybrid's own, since the model takes its mass and permittivity from the study in r²SCAN.", "The remaining notes are on the crystal's structure and ground state.", "Another structure of this formula, one from our own calculations in space group I-4, lies 12 meV per atom below the crystal.", "r²SCAN+rVV10 puts Cu's and Ag's filled d levels too high, so such a compound's gap is typically 0.6 to 1.1 eV too narrow, and can close."], "caution": "Some of these results are doubtful; see the notes after them.", "structure": {"cell": {"a": 5.805, "c": 12.01}, "sites": [["Ag", "4d", 0, 0.5, 0.25], ["Cd", "2a", 0, 0, 0], ["Si", "2b", 0, 0, 0.5], ["Se", "8i", 0.2217, 0.2217, 0.3846]], "relaxed_in": "r²SCAN+rVV10", "starting_structure": "a calculated one, made by putting other elements into a structure from the Materials Project or the Crystallography Open Database and relaxing it with the learned potential PET-OMat"}, "values": {"host_band_gap_eV": 1.4, "stable_charges": [1, 0], "transition_levels": [{"charges": "+1/0", "above_valence_band_eV": 1.38, "below_conduction_band_eV": 0.02, "kind": "shallow donor"}]}, "ground_state": {"method": "r²SCAN+rVV10", "program": "our DFT code", "energy_above_hull_meV_per_atom": 30, "magnetic_order": "none"}, "notes_on_the_results": {"notes": ["VASP then ran HSE06 on two of the defect's structures and on the perfect cell, with the atoms held. Those are the states that were stable in r²SCAN or might become so, and the hybrid hasn't tested any other charge. The valence-band top is the perfect cell's highest level, moved by r²SCAN's step from its k-point to the true top, and the gap of 1.4 eV is HSE06's by our DFT code.", "As the Fermi level rises through the gap, the defect's charge goes from +1 to 0. (+1/0) is shallow: no deeper state of its electron was found, and a hydrogen-like model with a calculated band mass of 0.14 free-electron masses binds it by roughly 0.018 eV. No negative state was found to be stable in the gap.", "Counting from the valence-band top, the study from r²SCAN+rVV10's energies, in the same gap, has (+1/0) shallow, about 0.018 eV from the conduction-band bottom by a hydrogen-like model.", "At a charge of +1, it has 4 Se at 2.67 Å, where Ag had 4 Se at 2.62 Å.", "In HSE06 some of the charge is in a band at a charge of 0, so that state is left out.", "At a charge of −1 the extra electrons spread widely from each of the search's usual starting structures that settled in PBEsol, whose conduction band lies too low. So four distorted starting structures were relaxed again at a k-point where that band lies 0.35 eV higher. The lowest structure that kept those electrons localised was relaxed in r²SCAN+rVV10 at the usual k-point, and kept them there too.", "These further numbers aren't settled. A state at a charge of 0 isn't counted, since some of the charge is in a band. If it is counted, then by HSE06's own states, at +1 and 0, (+1/0) lies 0.68 eV inside the conduction band. The energy of so spread an electron depends on the cell. At its one k-point, the perfect crystal's lowest empty level lies 1.02 eV above the conduction-band bottom, and the electron gains up to 0.11 eV by exchange with itself."]}, "run_times": {"this_property": ["Our DFT code, r²SCAN single point, 2 runs (8 atoms): 8 s (200 k-points) and 9 s (75 k-points) on 4 vCPUs.", "Our DFT code, r²SCAN single point with band energies, 3 runs (8 atoms): from 7 s (5×5×5 k-mesh, bands at 4 k-points) to 16 s (147 k-points, bands at 71 k-points) on 4 vCPUs, summing to 34 s.", "Our DFT code, HSE06 single point with band energies (8 atoms, 75 k-points, bands at 2 k-points): 79 s on 16 vCPUs (Intel Xeon).", "Our DFT code, r²SCAN DFPT Γ-point phonons, permittivity and Born charges with their ground state (8 atoms, 147 k-points, 8×8×8 k-mesh for the density and further k-points of its own for the field's response): 8.8 min on 4 vCPUs (Intel Xeon Platinum 8259CL).", "pydefect, finite-size charge corrections, 14 runs: 1 to 6 s each on 4 vCPUs, summing to 40 s.", "Its runs, timed or not, include those on the perfect crystal, and the semilocal search for the defect's structures."]}}